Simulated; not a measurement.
{"formula": "Pb3AlF9·H2O", "space_group": "P-1", "property": "spin–orbit splittings at the band edges", "method": {"name": "r²SCAN with spin–orbit coupling", "program": "dft", "known_error": "In our tests on 11 semiconductors with no atom heavier than tellurium, r²SCAN's split-off energies were typically 5% under the measured ones (in Carrier and Wei, arXiv:cond-mat/0403409), while its gaps are usually too narrow, and its spin splittings have had only one test against measurement (Sakano et al., arXiv:1205.3005)."}, "notes": ["The bands, and so the gap, were made self-consistent with spin–orbit coupling, with no atom moved.", "The crystal has an inversion, which with time reversal keeps every level twofold, so no band's spins are split.", "Coordinates of k are in the reciprocal axes of the conventional cell.", "The remaining notes are on the crystal's structure and ground state.", "The gap of a halide in r²SCAN is typically 25 to 35% too narrow, by our tests.", "With spin–orbit coupling a gap in r²SCAN is usually too narrow, so it needn't be nearer the real one than the gap without."], "structure": {"cell": {"a": 5.645, "b": 5.87, "c": 12.663, "alpha": 99.12, "beta": 93.82, "gamma": 90.72}, "sites": [["Pb", "2i", 0.1884, 0.3775, 0.1343], ["Pb", "2i", 0.2301, 0.989, 0.3834], ["Pb", "2i", 0.2533, 0.5557, 0.6192], ["Al", "2i", 0.3011, 0.1218, 0.8074], ["O", "2i", 0.1605, 0.7207, 0.0174], ["H", "2i", 0.1, 0.8395, 0.0717], ["H", "2i", 0.3287, 0.7603, 0.0144], ["F", "2i", -0.0036, 0.2595, 0.51], ["F", "2i", 0.0256, 0.9842, 0.8336], ["F", "2i", 0.1292, 0.3775, 0.7919], ["F", "2i", 0.1617, 0.369, 0.3278], ["F", "2i", 0.231, 0.0185, 0.664], ["F", "2i", 0.3687, 0.2184, 0.9474], ["F", "2i", 0.4422, 0.7234, 0.2283], ["F", "2i", 0.4654, 0.8616, 0.8076], ["F", "2i", 0.4956, 0.2506, 0.5033]], "relaxed_in": "r²SCAN", "starting_structure": "a measured one from the Crystallography Open Database"}, "values": {"r²SCAN_gap_without_the_coupling_eV": 5.32, "r²SCAN_gap_with_the_coupling_eV": 4.82, "valence_top_at": "near k = (0.5, 0.46, −0.46)", "conduction_bottom_at": "near k = (−0.47, 0.44, 0.07)", "valence_spin_splitting_meV": 0, "valence_spin_splitting_coefficient_α_eV_Å": 0, "conduction_spin_splitting_meV": 0, "conduction_spin_splitting_coefficient_α_eV_Å": 0}, "ground_state": {"method": "r²SCAN", "program": "dft", "energy_above_hull_meV_per_atom": 0, "magnetic_order": "none"}, "notes_on_the_results": {"notes": ["Without the coupling, neither edge is a threefold level that lies clear of the other bands, so no split-off energy is given."]}, "run_times": {"this_property": ["r²SCAN+SOC single point with band energies (32 atoms, 24 k-points, with a search for the band edges over many further k-points): 85 s on 16 vCPUs (AMD EPYC)."]}}